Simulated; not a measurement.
{"formula": "TiMn4Ga", "space_group": "C2/m", "property": "electric field gradients and quadrupole couplings", "method": {"name": "r²SCAN", "program": "dft", "known_error": "In our tests on 74 crystals, none a known magnet or with a U, 83 quadrupole couplings lay typically 10% from the measured ones, but small ones can be far off, and in four salts with nearly degenerate d orbitals Fe's Mössbauer splittings were mostly 1.6 to 3 times too large."}, "notes": ["The gradients are for atoms at rest. Vzz is the tensor's principal value of largest size. A coupling is the size of eQVzz/h, for the isotope's tabulated quadrupole moment Q (Stone, IAEA, INDC(NDS)-0833, 2021). A site's number counts its element's sites in the structure's order.", "The gradients are those of the magnetic state, whose order, uneven filling of the orbitals or slight distortion can give a site a gradient or an asymmetry that the structure's symmetry forbids. Where it makes a site's atoms differ, the largest is given. An NQR line leaves out the hyperfine field of that order, which would split it.", "The remaining notes are on the crystal's structure and ground state.", "r²SCAN can give a metal moments that are too large, or that the real one lacks, and can choose the wrong order.", "r²SCAN's large moments on Mn made several metals' volumes over 5% too large in our tests."], "caution": "Some of these results are doubtful; see the notes after them.", "structure": {"cell": {"a": 8.65, "b": 3.981, "c": 5.438, "beta": 110.91}, "sites": [["Ti", "2a", 0, 0, 0], ["Mn", "4i", 0.3379, 0, 0.1638], ["Mn", "4i", 0.3262, 0, 0.6563], ["Ga", "2c", 0, 0, 0.5]], "relaxed_in": "r²SCAN", "starting_structure": "a calculated one from the Alexandria database"}, "values": {"sites": {"Ti": {"Vzz_1e21_V_per_m2": 2.11, "asymmetry": 0.08, "isotope": "49Ti", "quadrupole_coupling_size_MHz": 12.6, "highest_NQR_line_MHz": 2.7}, "Mn1": {"Vzz_1e21_V_per_m2": -1.56, "asymmetry": 0.09, "isotope": "55Mn", "quadrupole_coupling_size_MHz": 12.5, "highest_NQR_line_MHz": 3.73}, "Mn2": {"Vzz_1e21_V_per_m2": 1.96, "asymmetry": 0.67, "isotope": "55Mn", "quadrupole_coupling_size_MHz": 15.6, "highest_NQR_line_MHz": 4.36}, "Ga": {"Vzz_1e21_V_per_m2": -2.62, "asymmetry": 0.62, "Vzz_axis": "along c (towards a neighbouring Ti)", "isotope": "69Ga", "quadrupole_coupling_size_MHz": 10.9, "highest_NQR_line_MHz": 5.76}}}, "ground_state": {"method": "r²SCAN", "program": "dft", "energy_above_hull_meV_per_atom": 36, "magnetic_order": "antiferromagnetic", "kind_of_order_is_decided_in_this_method": false}, "notes_on_the_results": {"notes": ["By Löwdin's projections, Ga's p orbital along the axis of Vzz holds 1.06 electrons, and the two across it 1.02 each on average. These counts move charge from anions to cations, so they compare only between sites with like neighbours, and to about 0.03 electron. In our tests an imbalance of under 0.2 electron followed the gradient poorly.", "At Ti, Mn1 and Mn2, a coarser mesh of k-points may change the gradient by up to a quarter, or by 0.04 × 10²¹ V/m² where it is small.", "The remaining notes are on the crystal's structure and ground state.", "The crystal's relaxation moved far from the starting structure.", "The magnetic order is undecided, since the lowest states are too close to rank with confidence."]}, "run_times": {"this_property": ["r²SCAN single point with electric field gradients, 2 runs (12 atoms, spin-polarised): 96 s (594 k-points) and 2.8 min (1,144 k-points) on 16 vCPUs (AMD EPYC).", "r²SCAN single point (12 atoms, 594 k-points, spin-polarised): 2.2 min on 16 vCPUs (AMD EPYC).", "Together these used 1.8 vCPU-hours."]}}